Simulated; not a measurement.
{"material": "amorphous SiO₂/largely crystalline HfO₂ with an oxide layer of 75% Dy and 25% Tl", "family": "dipole layers between amorphous silica and largely crystalline hafnia", "design": {"dopant": "Tl", "codopant": "Dy", "share": 75}, "added_cations_1e14_per_cm2": {"Dy": 5.44, "Tl": 1.81}, "method": "Learned potentials made this structure. NEP89 quenched the two films, and PET-MAD relaxed them, and then, with every mass set to 25 u, melted the middle of the stack at 5000 K, held it at 3200 K for 4.5 ps, cooled it to 1400 K in 9 ps and then to 100 K, and relaxed it. r²SCAN in our DFT code at 500 eV (PAW, Γ point, dipole correction) then relaxed it for up to 12 steps, towards 0.12 eV/Å. Atoms tagged 0 stayed where the potentials put them, and those tagged 2 moved as one body. The undoped stacks' and crystalline oxides' values were calculated beforehand in our DFT code, with the same PAW files. A threshold shift is the vacuum step of a blank, which is the same stack with a layer of HfO₂, less this stack's. The learned potential is poor for open 4f shells, so it melted Y in place of Dy, and only the DFT relaxation tells the two apart. There Dy is trivalent, with its 4f electrons held in the core, so their levels are left out of the gap.", "check_against_measurements": "This method missed its check: for six elements, differences between mean shifts were 0.32 V off, where 0.25 was allowed and predicting no change gives 0.44. That supports a large change's direction, and not its size. The other quantities are unchecked. Measured with Dy alone, in other stacks: about −0.25 V from a 1 nm cap, of which an unknown share reached the interface (Van Elshocht et al., Journal of Vacuum Science and Technology B 27, 209, 2009). No measured shift was compared for Tl.", "limits": "There is no silicon channel, gate metal or fixed charge, and the layer was put at the interface by hand. The potentials have no explicit long-range electrostatics. PET-MAD's energies favour large dipoles more than r²SCAN's do, so it probably exaggerates differences between layers. The slab's free faces can set its gap. The melt's height is fixed by an assumed volume for each oxide, which the added thickness mostly repeats.", "note": "This is one small glass. Its step scatters from glass to glass by 0.6 to 1.2 V, depending on the layer, so only the mean of many is a prediction. A state's shares are as our DFT code divides it among the atoms, and another division would give other shares.", "caution": "Some of these results are doubtful; see the notes after them.", "zero_of_the_shifts": "The blank only adds HfO₂ to HfO₂, which should shift nothing, yet its vacuum step lies 0.26 ± 0.05 V from that of the stack with no layer, for an unknown cause. So the zero of these shifts is unsure by about that much, and those from the blank were mostly more negative than the measured ones.", "threshold_shift_of_all_cells_V": {"mean": -0.504, "standard_error": 0.078, "cells": 124, "mean_from_the_stack_with_no_layer": -0.222}, "r2SCAN": {"vacuum_step_hafnia_less_silica_eV": -1.659, "slab_gap_eV": 3.858, "highest_filled_state_shares": {"Si": 0.03, "O": 0.74, "Hf": 0.0, "Dy": 0.01, "Tl": 0.21}, "lowest_empty_state_shares": {"Si": 0.0, "O": 0.39, "Hf": 0.61, "Dy": 0.0, "Tl": 0.0}, "threshold_shift_V": -0.035, "largest_force_left_eV_per_angstrom": 0.056, "dopants": {"Dy": {"effective_coordination_number": 5.39, "oxygen_bond_angstrom": 2.257, "share_of_its_oxygens_on_Si": 0.52, "share_of_its_oxygens_on_Hf": 0.56}, "Tl": {"effective_coordination_number": 5.22, "oxygen_bond_angstrom": 2.821, "share_of_its_oxygens_on_Si": 0.92, "share_of_its_oxygens_on_Hf": 0.17}}, "Si_O_Si_bridges": 40, "oxygens_on_one_Si": 16, "O_O_bonds": 0}, "structure_from_the_learned_potentials": {"cell_angstrom": [10.5, 10.5, 29.0], "elements": "Si O O O O O Si O O O O O Si Si O Si O O O Si O O O Si O Si Si Si O O Si Si O Si Si Si O O O Si Si O Si O O Si O O O O O Si O Si O O O O Si O Si O Si O O O O O O O O O O O O O O O Hf Hf O O O O O Hf Hf Hf Hf O O O O O O O Hf O Hf Hf O Hf O Hf Hf O O O O O Hf O O O O O O Hf O O O Hf O O Hf Hf O Hf O O Hf O Hf Hf O Hf O O O O O O Hf Hf O Dy O Dy Tl O Dy O Dy O Dy O Tl O O Dy O O", "tags": "110111110011111110000100100001110110001000001000001010101010001011100111111222121221212111212211212222212221112112122112121111122212212211122211111111111111111111", "positions_angstrom": [[0.038, 1.206, 11.595], [1.227, 4.921, 12.513], [5.498, 1.942, 7.69], [1.861, 7.975, 14.193], [9.676, 0.039, 12.294], [3.791, 1.393, 9.746], [2.618, 6.869, 9.316], [10.048, 1.583, 15.844], [8.62, 5.064, 6.59], [3.021, 6.167, 7.896], [3.89, 1.36, 12.33], [6.458, 4.339, 11.634], [5.234, 8.013, 10.495], [10.256, 0.401, 16.855], [3.927, 4.858, 12.443], [5.803, 9.107, 13.471], [5.812, 6.53, 10.65], [2.45, 4.68, 5.687], [6.457, 4.384, 7.919], [3.416, 8.642, 6.151], [3.221, 0.674, 7.33], [7.938, 5.682, 9.339], [1.993, 8.897, 6.947], [6.089, 3.212, 6.868], [8.227, 6.246, 11.925], [8.752, 9.887, 7.212], [2.376, 6.126, 6.381], [6.188, 8.374, 7.702], [5.011, 3.895, 5.864], [5.235, 3.009, 13.825], [2.558, 4.676, 11.608], [5.42, 4.38, 12.955], [9.232, 0.253, 5.912], [7.196, 5.674, 10.853], [0.425, 3.799, 13.408], [0.744, 7.982, 7.474], [3.233, 3.182, 7.682], [9.786, 8.64, 7.384], [1.173, 7.604, 9.012], [7.53, 5.58, 7.706], [8.826, 3.444, 6.491], [0.48, 1.343, 7.53], [0.002, 1.269, 5.97], [3.533, 9.895, 5.121], [2.396, 5.752, 10.429], [3.462, 3.5, 6.083], [7.404, 2.807, 6.02], [4.726, 8.61, 7.084], [8.807, 0.345, 8.531], [3.287, 2.171, 5.176], [7.008, 8.143, 14.02], [3.953, 1.818, 8.231], [1.574, 0.737, 11.26], [2.821, 0.724, 5.724], [2.463, 3.194, 10.997], [9.991, 2.781, 5.563], [6.022, 5.301, 14.14], [9.069, 2.975, 8.033], [2.865, 9.142, 14.768], [6.768, 6.92, 7.284], [9.789, 1.638, 8.59], [0.836, 6.633, 6.543], [2.928, 1.63, 11.12], [7.237, 9.408, 7.038], [5.362, 8.822, 11.887], [10.064, 1.802, 10.144], [10.483, 2.526, 12.523], [3.229, 7.18, 5.47], [1.272, 0.677, 5.209], [6.628, 0.006, 13.558], [2.315, 0.104, 14.518], [6.107, 8.702, 9.29], [9.172, 0.483, 18.148], [1.14, 9.123, 19.915], [8.994, 1.941, 20.242], [10.092, 5.473, 23.83], [2.035, 5.479, 23.869], [7.603, 3.731, 22.061], [2.671, 2.143, 18.103], [0.887, 0.224, 23.45], [9.819, 9.435, 16.254], [10.129, 3.723, 21.873], [2.036, 8.973, 23.87], [6.313, 3.822, 18.118], [4.837, 5.485, 23.811], [10.464, 0.32, 19.827], [3.467, 8.978, 22.335], [10.367, 3.641, 19.742], [2.108, 5.521, 18.039], [3.686, 2.081, 20.049], [4.838, 1.984, 23.813], [9.07, 7.017, 18.106], [10.129, 7.225, 21.873], [4.878, 7.23, 21.853], [0.965, 5.467, 19.667], [1.062, 1.967, 19.869], [8.72, 5.481, 22.357], [2.504, 8.778, 16.357], [8.72, 1.981, 22.357], [0.887, 7.226, 23.452], [7.605, 7.233, 22.062], [6.128, 0.233, 23.445], [4.837, 8.982, 23.809], [2.558, 8.953, 18.415], [0.889, 3.725, 23.452], [2.349, 0.225, 22.052], [4.877, 3.728, 21.857], [6.257, 5.444, 19.995], [1.031, 5.703, 16.287], [3.598, 0.234, 18.3], [6.13, 3.732, 23.444], [1.409, 3.302, 14.586], [4.061, 8.948, 20.095], [7.277, 5.483, 23.874], [6.464, 7.339, 18.376], [2.352, 3.728, 22.055], [10.092, 8.981, 23.829], [0.672, 7.629, 15.807], [6.567, 10.49, 18.649], [2.039, 1.974, 23.869], [3.531, 7.088, 18.275], [6.13, 7.233, 23.442], [8.983, 5.499, 20.183], [1.121, 0.352, 17.769], [4.955, 7.027, 19.735], [7.671, 5.503, 18.423], [6.166, 2.1, 19.951], [3.468, 1.978, 22.338], [7.28, 1.984, 23.879], [7.601, 0.234, 22.063], [4.998, 3.837, 19.738], [7.277, 8.984, 23.875], [3.468, 5.48, 22.337], [4.974, 0.407, 19.755], [2.349, 7.228, 22.05], [8.719, 8.984, 22.356], [9.008, 8.955, 20.091], [1.079, 3.542, 17.877], [7.881, 5.099, 16.328], [4.876, 0.231, 21.856], [10.097, 1.975, 23.826], [10.128, 0.221, 21.87], [10.301, 7.246, 19.699], [7.559, 1.983, 18.464], [3.798, 2.295, 16.448], [10.026, 3.795, 16.2], [8.954, 3.647, 18.293], [6.038, 3.545, 15.91], [0.252, 7.558, 11.939], [1.035, 7.539, 18.013], [8.691, 9.727, 14.054], [3.701, 7.914, 9.919], [8.046, 6.131, 14.146], [9.627, 4.469, 14.106], [3.193, 2.009, 14.37], [3.548, 4.06, 18.268], [6.384, 1.355, 11.467], [3.727, 5.486, 20.3], [9.658, 7.639, 14.484], [7.958, 8.922, 18.108], [4.439, 8.983, 14.363], [7.268, 1.952, 16.529]]}, "structure_after_r2SCAN": {"cell_angstrom": [10.5, 10.5, 29.0], "elements": "Si O O O O O Si O O O O O Si Si O Si O O O Si O O O Si O Si Si Si O O Si Si O Si Si Si O O O Si Si O Si O O Si O O O O O Si O Si O O O O Si O Si O Si O O O O O O O O O O O O O O O Hf Hf O O O O O Hf Hf Hf Hf O O O O O O O Hf O Hf Hf O Hf O Hf Hf O O O O O Hf O O O O O O Hf O O O Hf O O Hf Hf O Hf O O Hf O Hf Hf O Hf O O O O O O Hf Hf O Dy O Dy Tl O Dy O Dy O Dy O Tl O O Dy O O", "tags": "110111110011111110000100100001110110001000001000001010101010001011100111111222121221212111212211212222212221112112122112121111122212212211122211111111111111111111", "positions_angstrom": [[0.175, 1.298, 11.573], [1.312, 5.023, 12.273], [5.498, 1.942, 7.69], [1.945, 8.442, 14.057], [9.812, 0.122, 12.249], [3.866, 1.335, 9.729], [2.697, 6.945, 9.284], [10.338, 2.14, 15.771], [8.62, 5.064, 6.59], [3.021, 6.167, 7.896], [4.073, 1.512, 12.282], [6.604, 4.447, 11.548], [5.272, 8.102, 10.46], [10.563, 0.898, 16.687], [4.025, 4.745, 12.472], [5.933, 9.328, 13.353], [5.832, 6.609, 10.637], [2.45, 4.68, 5.687], [6.457, 4.384, 7.919], [3.416, 8.642, 6.151], [3.221, 0.674, 7.33], [7.979, 5.736, 9.3], [1.993, 8.897, 6.947], [6.089, 3.212, 6.868], [8.285, 6.467, 11.83], [8.752, 9.887, 7.212], [2.376, 6.126, 6.381], [6.188, 8.374, 7.702], [5.011, 3.895, 5.864], [5.592, 3.103, 13.745], [2.709, 4.699, 11.515], [5.618, 4.476, 12.884], [9.232, 0.253, 5.912], [7.266, 5.814, 10.799], [0.549, 3.977, 13.275], [0.744, 7.982, 7.474], [3.233, 3.182, 7.682], [9.786, 8.64, 7.384], [1.208, 7.609, 9.017], [7.53, 5.58, 7.706], [8.826, 3.444, 6.491], [0.48, 1.343, 7.53], [0.002, 1.269, 5.97], [3.533, 9.895, 5.121], [2.709, 5.813, 10.391], [3.462, 3.5, 6.083], [7.404, 2.807, 6.02], [4.726, 8.61, 7.084], [8.807, 0.345, 8.531], [3.287, 2.171, 5.176], [7.105, 8.362, 13.958], [3.953, 1.818, 8.231], [1.703, 0.797, 11.279], [2.821, 0.724, 5.724], [2.585, 3.227, 10.884], [9.991, 2.781, 5.563], [6.158, 5.489, 14.021], [9.069, 2.975, 8.033], [3.01, 9.56, 14.623], [6.768, 6.92, 7.284], [9.789, 1.638, 8.59], [0.836, 6.633, 6.543], [3.056, 1.673, 11.099], [7.237, 9.408, 7.038], [5.442, 8.955, 11.814], [10.159, 1.832, 10.122], [10.629, 2.619, 12.506], [3.229, 7.18, 5.47], [1.272, 0.677, 5.209], [6.793, 0.203, 13.378], [2.505, 0.549, 14.446], [6.168, 8.749, 9.27], [9.516, 0.967, 18.004], [1.507, 9.631, 19.748], [9.363, 2.453, 20.071], [10.466, 5.994, 23.645], [2.408, 6.0, 23.684], [7.976, 4.252, 21.876], [3.011, 2.643, 17.958], [1.26, 0.744, 23.265], [10.072, 9.943, 16.077], [10.503, 4.244, 21.687], [2.41, 9.494, 23.684], [6.685, 4.274, 17.979], [5.21, 6.006, 23.626], [10.826, 0.802, 19.646], [3.841, 9.499, 22.15], [10.734, 4.132, 19.561], [2.474, 6.016, 17.894], [4.03, 2.599, 19.865], [5.212, 2.505, 23.628], [9.433, 7.501, 17.877], [10.502, 7.746, 21.688], [5.251, 7.751, 21.667], [1.318, 5.955, 19.513], [1.425, 2.45, 19.688], [9.094, 6.002, 22.172], [2.716, 9.19, 16.207], [9.093, 2.502, 22.172], [1.261, 7.747, 23.266], [7.979, 7.754, 21.876], [6.501, 0.754, 23.259], [5.21, 9.503, 23.624], [2.892, 9.451, 18.233], [1.262, 4.246, 23.266], [2.722, 0.746, 21.866], [5.25, 4.249, 21.671], [6.603, 5.951, 19.801], [1.354, 6.154, 16.156], [3.938, 0.732, 18.113], [6.503, 4.253, 23.259], [1.615, 3.668, 14.446], [4.404, 9.456, 19.921], [7.65, 6.004, 23.689], [6.824, 7.842, 18.196], [2.725, 4.249, 21.869], [10.466, 9.502, 23.644], [0.854, 8.05, 15.722], [6.936, 10.948, 18.588], [2.412, 2.495, 23.684], [3.891, 7.6, 18.083], [6.503, 7.754, 23.256], [9.329, 6.023, 19.996], [1.444, 0.816, 17.581], [5.311, 7.545, 19.539], [8.009, 5.995, 18.224], [6.504, 2.592, 19.812], [3.842, 2.498, 22.152], [7.653, 2.505, 23.694], [7.975, 0.755, 21.878], [5.358, 4.341, 19.558], [7.65, 9.505, 23.69], [3.841, 6.001, 22.152], [5.313, 0.898, 19.579], [2.722, 7.749, 21.865], [9.093, 9.504, 22.17], [9.364, 9.445, 19.897], [1.447, 4.044, 17.737], [8.169, 5.527, 16.181], [5.249, 0.752, 21.671], [10.47, 2.496, 23.64], [10.501, 0.742, 21.685], [10.63, 7.725, 19.521], [7.91, 2.469, 18.344], [4.122, 2.77, 16.271], [10.359, 4.312, 16.065], [9.308, 4.146, 18.13], [6.226, 3.83, 15.817], [0.359, 7.758, 11.839], [1.378, 7.998, 17.888], [8.799, 9.94, 13.99], [3.744, 8.047, 9.858], [8.184, 6.392, 14.052], [9.775, 4.715, 13.939], [3.432, 2.419, 14.226], [3.93, 4.556, 18.064], [6.529, 1.529, 11.302], [4.075, 6.006, 20.101], [9.766, 7.929, 14.491], [8.304, 9.424, 17.921], [4.571, 9.305, 14.242], [7.493, 2.279, 16.45]]}, "notes_on_the_results": {"known_limit": "Where our DFT code holds a lanthanide's 4f shell in the core, it uses pslibrary's PAW files with an added f projector. That projector was set by agreement with VASP, so a repeat in VASP isn't wholly independent. "}, "run_times": ["melt and quench of 2 cells with the learned potential PET-MAD, 64 runs (162 atoms): 2,609 to 7,715 s each on 4 vCPUs (AMD EPYC, Intel Xeon).", "r²SCAN relaxation in our DFT code, 124 runs (162 atoms): 99 to 851 s each on 16 vCPUs (AMD EPYC, Intel Xeon).", "HSE06 single point in our DFT code, 4 runs (162 atoms): 441 to 795 s each on 16 vCPUs (AMD EPYC, Intel Xeon)."]}